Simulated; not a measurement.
{"series": "A molecule breaks one of its bonds on a bare surface (the etchant: SOCl₂)", "what_changes": "the surface and its site", "about": "These values are gathered from the members' own records, and the series may have further members that aren't given here. A pair of members is compared in the methods that have both. The methods disagree on it if two put it in opposite orders, each by more than any stated margin, and it's otherwise too close to tell if one is within that margin. Signs are counted likewise. A percentage is null where the mean size is within the margin. Agreement between methods doesn't show that they're right.", "quantities": [{"quantity": "the barrier from the lowest earlier minimum on the surface to the saddle, in eV", "methods_and_checks": ["Plane-wave PAW DFT on slabs in the DFT code, with no zero-point terms. A learned potential proposed the structures, r²SCAN+rVV10 converged them, and any other method is a single point on those. This sort of step hasn't been checked against measurements. Where 17 saddles from the same search were set against experiments, mostly for small molecules on silicon and metals, r²SCAN+rVV10's energy from the gas was off by 0.38 eV on average (70% of their mean size), and too low in 16. RPBE has no dispersion term, so can put a state that dispersion binds, as it does a large adsorbed molecule, far too high. The methods' agreement is therefore also counted without it."], "members": [{"member": "bare 4H-SiC(11-20)", "note": "A path with no barrier was found."}, {"member": "bare GaP(110)", "r²SCAN+rVV10": 0.07, "HSE06-D3(BJ)": 0.17, "rev-vdW-DF2": 0.01, "RPBE": -0.01}, {"member": "bare InP(110)", "note": "Its own record lists a doubt. Its saddle is very loose, or another motion's.", "r²SCAN+rVV10": 0.01, "HSE06-D3(BJ)": 0.02, "rev-vdW-DF2": 0.0, "RPBE": 0.04}, {"member": "bare NiO(100)", "note": "Its own record lists a doubt. Its saddle is very loose, or another motion's. Its path starts from an adduct with the surface, whose forming wasn't followed.", "r²SCAN+rVV10": 0.71, "HSE06-D3(BJ)": 0.76, "rev-vdW-DF2": 0.47, "RPBE": 0.43}, {"member": "bare Si(111), with adatoms and rest atoms (2×2)", "note": "A path with no barrier was found."}, {"member": "bare amorphous HfO₂", "note": "Its own record lists a doubt. Its path leads to Cl (on 1 Hf) + SOCl (on 1 Hf and 1 O), in a form 0.87 eV above the lowest product found in r²SCAN+rVV10. The barrier to that one wasn't calculated.", "r²SCAN+rVV10": 0.32, "HSE06-D3(BJ)": 0.39, "rev-vdW-DF2": 0.37, "RPBE": 0.49, "ωB97M-V": 0.45}, {"member": "bare anatase TiO₂(001)", "note": "A path with no barrier was found."}, {"member": "bare monoclinic HfO₂(-111)", "note": "A path with no barrier was found. Its path starts from an adduct with the surface, whose forming wasn't followed."}, {"member": "bare monoclinic HfO₂(001)", "note": "A path with no barrier was found."}, {"member": "bare monoclinic WO₃(001)", "note": "Its own record lists a doubt.", "r²SCAN+rVV10": 0.8, "HSE06-D3(BJ)": 1.15, "rev-vdW-DF2": 0.71, "RPBE": 1.0, "ωB97M-V": 1.05}, {"member": "bare monoclinic ZrO₂(001)", "note": "A path with no barrier was found."}, {"member": "bare rutile TiO₂(110)", "note": "Its own record lists a doubt.", "r²SCAN+rVV10": 0.24, "HSE06-D3(BJ)": 0.33, "rev-vdW-DF2": 0.2, "RPBE": 0.46, "ωB97M-V": 0.5}, {"member": "bare tetragonal SrTiO₃(001), SrO-ended", "note": "Its own record lists a doubt. Its saddle is very loose, or another motion's. Its path starts from an adduct with the surface, whose forming wasn't followed. Its path starts after some of the surface's atoms have changed their bonds, whose barrier wasn't calculated.", "r²SCAN+rVV10": 0.21, "HSE06-D3(BJ)": 0.14, "rev-vdW-DF2": 0.17, "RPBE": -0.11, "ωB97M-V": 0.1}, {"member": "bare tetragonal SrTiO₃(001), TiO₂-ended", "note": "A path with no barrier was found."}, {"member": "bare zinc-blende ZnS(110)", "note": "Its own record lists a doubt. Its saddle is very loose, or another motion's. Its path leads to Cl (on 1 Zn) + SOCl (on 1 S), in a form 0.53 eV above the lowest product found in r²SCAN+rVV10. The barrier to that one wasn't calculated.", "r²SCAN+rVV10": 0.31, "HSE06-D3(BJ)": 0.33, "rev-vdW-DF2": 0.21, "RPBE": 0.3, "ωB97M-V": 0.47}], "agreement": {"margin": 0.03, "all methods but RPBE": {"on_each_member's_sign": {"agree": 6, "disagree": 0, "too_close_to_tell": 2}, "on_each_pair's_order": {"agree": 22, "disagree": 1, "too_close_to_tell": 5}}, "all methods": {"on_each_member's_sign": {"agree": 5, "disagree": 1, "too_close_to_tell": 2}, "on_each_pair's_order": {"agree": 19, "disagree": 6, "too_close_to_tell": 3}}, "HSE06-D3(BJ) against r²SCAN+rVV10": {"on_each_member's_sign": {"agree": 7, "disagree": 0, "too_close_to_tell": 1}, "on_each_pair's_order": {"agree": 24, "disagree": 0, "too_close_to_tell": 4}, "mean_difference": 0.0775, "mean_absolute_difference_as_percent_of_the_mean_size": 28.5, "mean_absolute_difference_in_changes_between_members_as_percent_of_their_mean_size": 39.6}, "rev-vdW-DF2 against r²SCAN+rVV10": {"on_each_member's_sign": {"agree": 6, "disagree": 0, "too_close_to_tell": 2}, "on_each_pair's_order": {"agree": 24, "disagree": 0, "too_close_to_tell": 4}, "mean_difference": -0.0663, "mean_absolute_difference_as_percent_of_the_mean_size": 23.6, "mean_absolute_difference_in_changes_between_members_as_percent_of_their_mean_size": 29.0}, "ωB97M-V against r²SCAN+rVV10": {"on_each_member's_sign": {"agree": 5, "disagree": 0}, "on_each_pair's_order": {"agree": 6, "disagree": 1, "too_close_to_tell": 3}, "mean_difference": 0.138, "mean_absolute_difference_as_percent_of_the_mean_size": 48.4, "mean_absolute_difference_in_changes_between_members_as_percent_of_their_mean_size": 68.3}, "RPBE against r²SCAN+rVV10": {"on_each_member's_sign": {"agree": 5, "disagree": 1, "too_close_to_tell": 2}, "on_each_pair's_order": {"agree": 19, "disagree": 5, "too_close_to_tell": 4}, "mean_difference": -0.00875, "mean_absolute_difference_as_percent_of_the_mean_size": 49.1, "mean_absolute_difference_in_changes_between_members_as_percent_of_their_mean_size": 76.3}}}, {"quantity": "the largest rise on the whole way from the reactants to the products, any desorption included, in eV", "methods_and_checks": ["Plane-wave PAW DFT on slabs in the DFT code, with no zero-point terms. A learned potential proposed the structures, r²SCAN+rVV10 converged them, and any other method is a single point on those. This sort of step hasn't been checked against measurements. Where 17 saddles from the same search were set against experiments, mostly for small molecules on silicon and metals, r²SCAN+rVV10's energy from the gas was off by 0.38 eV on average (70% of their mean size), and too low in 16. RPBE has no dispersion term, so can put a state that dispersion binds, as it does a large adsorbed molecule, far too high. The methods' agreement is therefore also counted without it."], "members": [{"member": "bare 4H-SiC(11-20)", "note": "No saddle was found. Its own record lists a doubt.", "r²SCAN+rVV10": 0.0}, {"member": "bare GaP(110)", "r²SCAN+rVV10": 0.07, "HSE06-D3(BJ)": 0.17, "rev-vdW-DF2": 0.01, "RPBE": 0.19}, {"member": "bare InP(110)", "note": "Its own record lists a doubt. Its saddle is very loose, or another motion's.", "r²SCAN+rVV10": 0.01, "HSE06-D3(BJ)": 0.02, "rev-vdW-DF2": 0.0, "RPBE": 0.12}, {"member": "bare NiO(100)", "note": "Its own record lists a doubt. Its saddle is very loose, or another motion's. Its path starts from an adduct with the surface, whose forming wasn't followed.", "r²SCAN+rVV10": 0.71, "HSE06-D3(BJ)": 0.76, "rev-vdW-DF2": 0.47, "RPBE": 0.43}, {"member": "bare Si(111), with adatoms and rest atoms (2×2)", "note": "A path with no barrier was found. The rise from the adsorbed complex is unknown."}, {"member": "bare amorphous HfO₂", "note": "Its own record lists a doubt. Its path leads to Cl (on 1 Hf) + SOCl (on 1 Hf and 1 O), in a form 0.87 eV above the lowest product found in r²SCAN+rVV10. The barrier to that one wasn't calculated.", "r²SCAN+rVV10": 0.32, "HSE06-D3(BJ)": 0.39, "rev-vdW-DF2": 0.37, "RPBE": 0.49, "ωB97M-V": 0.45}, {"member": "bare anatase TiO₂(001)", "note": "A path with no barrier was found. The rise from the adsorbed complex is unknown."}, {"member": "bare monoclinic HfO₂(-111)", "note": "No saddle was found. Its own record lists a doubt. Its path starts from an adduct with the surface, whose forming wasn't followed.", "r²SCAN+rVV10": 0.0}, {"member": "bare monoclinic HfO₂(001)", "note": "A path with no barrier was found. The rise from the adsorbed complex is unknown."}, {"member": "bare monoclinic WO₃(001)", "note": "Its own record lists a doubt.", "r²SCAN+rVV10": 0.8, "HSE06-D3(BJ)": 1.15, "rev-vdW-DF2": 0.71, "RPBE": 1.29, "ωB97M-V": 1.05}, {"member": "bare monoclinic ZrO₂(001)", "note": "A path with no barrier was found. The rise from the adsorbed complex is unknown."}, {"member": "bare rutile TiO₂(110)", "note": "Its own record lists a doubt.", "r²SCAN+rVV10": 0.24, "HSE06-D3(BJ)": 0.33, "rev-vdW-DF2": 0.2, "RPBE": 0.74, "ωB97M-V": 0.5}, {"member": "bare tetragonal SrTiO₃(001), SrO-ended", "note": "Its own record lists a doubt. Its saddle is very loose, or another motion's. Its path starts from an adduct with the surface, whose forming wasn't followed. Its path starts after some of the surface's atoms have changed their bonds, whose barrier wasn't calculated.", "r²SCAN+rVV10": 0.21, "HSE06-D3(BJ)": 0.14, "rev-vdW-DF2": 0.17, "RPBE": 0.0, "ωB97M-V": 0.1}, {"member": "bare tetragonal SrTiO₃(001), TiO₂-ended", "note": "No saddle was found. Its own record lists a doubt.", "r²SCAN+rVV10": 0.0}, {"member": "bare zinc-blende ZnS(110)", "note": "Its own record lists a doubt. Its saddle is very loose, or another motion's. Its path leads to Cl (on 1 Zn) + SOCl (on 1 S), in a form 0.53 eV above the lowest product found in r²SCAN+rVV10. The barrier to that one wasn't calculated.", "r²SCAN+rVV10": 0.31, "HSE06-D3(BJ)": 0.33, "rev-vdW-DF2": 0.21, "RPBE": 0.56, "ωB97M-V": 0.47}], "agreement": {"margin": 0.03, "all methods but RPBE": {"on_each_member's_sign": {"agree": 6, "disagree": 0, "too_close_to_tell": 2}, "on_each_pair's_order": {"agree": 22, "disagree": 1, "too_close_to_tell": 5}}, "all methods": {"on_each_member's_sign": {"agree": 5, "disagree": 0, "too_close_to_tell": 3}, "on_each_pair's_order": {"agree": 18, "disagree": 8, "too_close_to_tell": 2}}, "HSE06-D3(BJ) against r²SCAN+rVV10": {"on_each_member's_sign": {"agree": 7, "disagree": 0, "too_close_to_tell": 1}, "on_each_pair's_order": {"agree": 24, "disagree": 0, "too_close_to_tell": 4}, "mean_difference": 0.0775, "mean_absolute_difference_as_percent_of_the_mean_size": 28.5, "mean_absolute_difference_in_changes_between_members_as_percent_of_their_mean_size": 39.6}, "rev-vdW-DF2 against r²SCAN+rVV10": {"on_each_member's_sign": {"agree": 6, "disagree": 0, "too_close_to_tell": 2}, "on_each_pair's_order": {"agree": 24, "disagree": 0, "too_close_to_tell": 4}, "mean_difference": -0.0663, "mean_absolute_difference_as_percent_of_the_mean_size": 23.6, "mean_absolute_difference_in_changes_between_members_as_percent_of_their_mean_size": 29.0}, "ωB97M-V against r²SCAN+rVV10": {"on_each_member's_sign": {"agree": 5, "disagree": 0}, "on_each_pair's_order": {"agree": 6, "disagree": 1, "too_close_to_tell": 3}, "mean_difference": 0.138, "mean_absolute_difference_as_percent_of_the_mean_size": 48.4, "mean_absolute_difference_in_changes_between_members_as_percent_of_their_mean_size": 68.3}, "RPBE against r²SCAN+rVV10": {"on_each_member's_sign": {"agree": 6, "disagree": 0, "too_close_to_tell": 2}, "on_each_pair's_order": {"agree": 19, "disagree": 7, "too_close_to_tell": 2}, "mean_difference": 0.144, "mean_absolute_difference_as_percent_of_the_mean_size": 79.8, "mean_absolute_difference_in_changes_between_members_as_percent_of_their_mean_size": 103.3}}}, {"quantity": "the saddle's energy from the gas, in eV", "methods_and_checks": ["Plane-wave PAW DFT on slabs in the DFT code, with no zero-point terms. A learned potential proposed the structures, r²SCAN+rVV10 converged them, and any other method is a single point on those. This sort of step hasn't been checked against measurements. Where 17 saddles from the same search were set against experiments, mostly for small molecules on silicon and metals, r²SCAN+rVV10's energy from the gas was off by 0.38 eV on average (70% of their mean size), and too low in 16. RPBE has no dispersion term, so can put a state that dispersion binds, as it does a large adsorbed molecule, far too high. The methods' agreement is therefore also counted without it."], "members": [{"member": "bare 4H-SiC(11-20)", "note": "A path with no barrier was found."}, {"member": "bare GaP(110)", "r²SCAN+rVV10": -0.74, "HSE06-D3(BJ)": -0.68, "rev-vdW-DF2": -0.71, "RPBE": 0.18}, {"member": "bare InP(110)", "note": "Its own record lists a doubt. Its saddle is very loose, or another motion's.", "r²SCAN+rVV10": -0.67, "HSE06-D3(BJ)": -0.74, "rev-vdW-DF2": -0.59, "RPBE": 0.12}, {"member": "bare NiO(100)", "note": "Its own record lists a doubt. Its saddle is very loose, or another motion's. Its path starts from an adduct with the surface, whose forming wasn't followed.", "r²SCAN+rVV10": -1.38, "HSE06-D3(BJ)": -1.26, "rev-vdW-DF2": -1.49, "RPBE": -0.29}, {"member": "bare Si(111), with adatoms and rest atoms (2×2)", "note": "A path with no barrier was found."}, {"member": "bare amorphous HfO₂", "note": "Its own record lists a doubt. Its path leads to Cl (on 1 Hf) + SOCl (on 1 Hf and 1 O), in a form 0.87 eV above the lowest product found in r²SCAN+rVV10. The barrier to that one wasn't calculated.", "r²SCAN+rVV10": -1.08, "HSE06-D3(BJ)": -1.08, "rev-vdW-DF2": -0.86, "RPBE": 0.13, "ωB97M-V": -0.99}, {"member": "bare anatase TiO₂(001)", "note": "A path with no barrier was found."}, {"member": "bare monoclinic HfO₂(-111)", "note": "A path with no barrier was found. Its path starts from an adduct with the surface, whose forming wasn't followed."}, {"member": "bare monoclinic HfO₂(001)", "note": "A path with no barrier was found."}, {"member": "bare monoclinic WO₃(001)", "note": "Its own record lists a doubt.", "r²SCAN+rVV10": -0.09, "HSE06-D3(BJ)": 0.26, "rev-vdW-DF2": 0.04, "RPBE": 1.29, "ωB97M-V": 0.08}, {"member": "bare monoclinic ZrO₂(001)", "note": "A path with no barrier was found."}, {"member": "bare rutile TiO₂(110)", "note": "Its own record lists a doubt.", "r²SCAN+rVV10": -0.81, "HSE06-D3(BJ)": -0.77, "rev-vdW-DF2": -0.65, "RPBE": 0.74, "ωB97M-V": -0.6}, {"member": "bare tetragonal SrTiO₃(001), SrO-ended", "note": "Its own record lists a doubt. Its saddle is very loose, or another motion's. Its path starts from an adduct with the surface, whose forming wasn't followed. Its path starts after some of the surface's atoms have changed their bonds, whose barrier wasn't calculated.", "r²SCAN+rVV10": -3.97, "HSE06-D3(BJ)": -4.29, "rev-vdW-DF2": -3.63, "RPBE": -3.3, "ωB97M-V": -4.15}, {"member": "bare tetragonal SrTiO₃(001), TiO₂-ended", "note": "A path with no barrier was found."}, {"member": "bare zinc-blende ZnS(110)", "note": "Its own record lists a doubt. Its saddle is very loose, or another motion's. Its path leads to Cl (on 1 Zn) + SOCl (on 1 S), in a form 0.53 eV above the lowest product found in r²SCAN+rVV10. The barrier to that one wasn't calculated.", "r²SCAN+rVV10": -0.43, "HSE06-D3(BJ)": -0.45, "rev-vdW-DF2": -0.39, "RPBE": 0.53, "ωB97M-V": -0.25}], "agreement": {"margin": 0.03, "all methods but RPBE": {"on_each_member's_sign": {"agree": 7, "disagree": 1}, "on_each_pair's_order": {"agree": 25, "disagree": 2, "too_close_to_tell": 1}}, "all methods": {"on_each_member's_sign": {"agree": 2, "disagree": 6}, "on_each_pair's_order": {"agree": 23, "disagree": 4, "too_close_to_tell": 1}}, "HSE06-D3(BJ) against r²SCAN+rVV10": {"on_each_member's_sign": {"agree": 7, "disagree": 1}, "on_each_pair's_order": {"agree": 26, "disagree": 1, "too_close_to_tell": 1}, "mean_difference": 0.02, "mean_absolute_difference_as_percent_of_the_mean_size": 10.7, "mean_absolute_difference_in_changes_between_members_as_percent_of_their_mean_size": 17.8}, "rev-vdW-DF2 against r²SCAN+rVV10": {"on_each_member's_sign": {"agree": 7, "disagree": 1}, "on_each_pair's_order": {"agree": 27, "disagree": 1}, "mean_difference": 0.111, "mean_absolute_difference_as_percent_of_the_mean_size": 12.1, "mean_absolute_difference_in_changes_between_members_as_percent_of_their_mean_size": 13.6}, "ωB97M-V against r²SCAN+rVV10": {"on_each_member's_sign": {"agree": 4, "disagree": 1}, "on_each_pair's_order": {"agree": 10, "disagree": 0}, "mean_difference": 0.094, "mean_absolute_difference_as_percent_of_the_mean_size": 13.0, "mean_absolute_difference_in_changes_between_members_as_percent_of_their_mean_size": 10.3}, "RPBE against r²SCAN+rVV10": {"on_each_member's_sign": {"agree": 2, "disagree": 6}, "on_each_pair's_order": {"agree": 23, "disagree": 4, "too_close_to_tell": 1}, "mean_difference": 1.07, "mean_absolute_difference_as_percent_of_the_mean_size": 93.5, "mean_absolute_difference_in_changes_between_members_as_percent_of_their_mean_size": 30.4}}}, {"quantity": "the reaction energy, in eV", "methods_and_checks": ["Plane-wave PAW DFT on slabs in the DFT code, with no zero-point terms. A learned potential proposed the structures, r²SCAN+rVV10 converged them, and any other method is a single point on those. This sort of step hasn't been checked against measurements. Where 17 saddles from the same search were set against experiments, mostly for small molecules on silicon and metals, r²SCAN+rVV10's energy from the gas was off by 0.38 eV on average (70% of their mean size), and too low in 16. RPBE has no dispersion term, so can put a state that dispersion binds, as it does a large adsorbed molecule, far too high. The methods' agreement is therefore also counted without it. A member's note names its product. In a plain one just one of the gas's bonds has parted, no halogen has taken the site of one of the surface's anions, and no two of those have bonded. A product that has reacted further can lie far lower, and so doesn't compare with plain ones."], "members": [{"member": "bare 4H-SiC(11-20)", "note": "Its own record lists a doubt. Its path ends as 2 Cl (each on 1 Si) + SO (on 1 C and 1 Si). It's to the lowest product found, which is at another bond or site than the path. The path's own is -3.73 eV in r²SCAN+rVV10. The lowest product found with no other bond of the gas parted is Cl (on 1 Si) + SOCl (on 1 C and 1 Si). At another site the product's fragments didn't hold, but parted further as DFT relaxed them, for a reaction energy of -6.26 eV in r²SCAN+rVV10.", "r²SCAN+rVV10": -4.63, "HSE06-D3(BJ)": -4.91, "rev-vdW-DF2": -4.28, "RPBE": -3.02}, {"member": "bare GaP(110)", "note": "Its path ends as Cl (on 1 Ga) + SOCl (on 1 P). It's to the lowest product found, which is at another bond or site than the path. The path's own is -1.79 eV in r²SCAN+rVV10. The lowest product found with no other bond of the gas parted is Cl (on 1 Ga) + SOCl (on 1 Ga and 1 P).", "r²SCAN+rVV10": -2.29, "HSE06-D3(BJ)": -2.46, "rev-vdW-DF2": -2.05, "RPBE": -0.98}, {"member": "bare InP(110)", "note": "Its own record lists a doubt. Its path ends as Cl (on 1 In) + SOCl (on 1 In and 1 P).", "r²SCAN+rVV10": -2.26, "HSE06-D3(BJ)": -2.27, "rev-vdW-DF2": -2.07, "RPBE": -1.13}, {"member": "bare NiO(100)", "note": "Its own record lists a doubt. Its path starts from an adduct with the surface, whose forming wasn't followed. Its path ends as Cl (on 1 Ni) + SOCl (on 2 Ni and 1 O), with the surface's Ni33–O81 parted. It's to the lowest product found, which is at another bond or site than the path. The path's own is -1.55 eV in r²SCAN+rVV10. The lowest product also has Ni33–O81 parted, which its energy includes. The lowest product found with no other bond of the gas parted, no halogen in an anion's site and no new bond between anions is another form of Cl (on 1 Ni) + SOCl (on 2 Ni and 1 O). DFT also met a lower product, in which Cl99 has taken O81's site, for a reaction energy of -2.93 eV in r²SCAN+rVV10.", "r²SCAN+rVV10": -1.8, "HSE06-D3(BJ)": -1.72, "rev-vdW-DF2": -1.72, "RPBE": -0.47}, {"member": "bare Si(111), with adatoms and rest atoms (2×2)", "note": "Its own record lists a doubt. Its path ends as Cl (on 1 Si) + SOCl (on 1 Si). It's to the lowest product found, which is at another bond or site than the path. The path's own is -2.98 eV in r²SCAN+rVV10. The lowest product found with no other bond of the gas parted is another form of Cl (on 1 Si) + SOCl (on 1 Si).", "r²SCAN+rVV10": -3.69, "HSE06-D3(BJ)": -4.02, "rev-vdW-DF2": -3.38, "RPBE": -2.61}, {"member": "bare amorphous HfO₂", "note": "Its own record lists a doubt. Its path ends as Cl (on 1 Hf) + SOCl (on 1 Hf and 1 O), with the surface's O72–Hf79 formed, and Hf74–O82 parted. It's to the lowest product found, which is at another bond or site than the path. The path's own is -2.88 eV in r²SCAN+rVV10. The lowest product also has Hf64–O82 parted, which its energy includes. The lowest product found with no other bond of the gas parted is another form of Cl (on 1 Hf) + SOCl (on 1 Hf and 1 O).", "r²SCAN+rVV10": -3.75, "HSE06-D3(BJ)": -3.96, "rev-vdW-DF2": -3.17, "RPBE": -1.96, "ωB97M-V": -4.01}, {"member": "bare anatase TiO₂(001)", "note": "Its own record lists a doubt. Its path ends as Cl (on 1 Ti) + SOCl (on 1 O and 1 Ti). It's to the lowest product found, which is at another bond or site than the path. The path's own is -2.60 eV in r²SCAN+rVV10. The lowest product also has Ti93–O100 and Ti94–O104 parted, which its energy includes. The lowest product found with no other bond of the gas parted is another form of Cl (on 1 Ti) + SOCl (on 1 O and 1 Ti).", "r²SCAN+rVV10": -3.19, "HSE06-D3(BJ)": -3.69, "rev-vdW-DF2": -2.71, "RPBE": -2.03, "ωB97M-V": -3.42}, {"member": "bare monoclinic HfO₂(-111)", "note": "Its own record lists a doubt. Its path starts from an adduct with the surface, whose forming wasn't followed. Its path ends as Cl (on 1 Hf) + SOCl (on 2 Hf and 1 O). It's to the lowest product found, which is at another bond or site than the path. The path's own is -2.93 eV in r²SCAN+rVV10. The lowest product found with no other bond of the gas parted is another form of Cl (on 1 Hf) + SOCl (on 2 Hf and 1 O).", "r²SCAN+rVV10": -3.23, "HSE06-D3(BJ)": -3.3, "rev-vdW-DF2": -2.66, "RPBE": -1.16, "ωB97M-V": -3.48}, {"member": "bare monoclinic HfO₂(001)", "note": "Its path ends as Cl (on 2 Hf) + SOCl (on 2 Hf and 1 O), with the surface's Hf85–O92 parted. It's to the lowest product found, which is at another bond or site than the path. The path's own is -3.38 eV in r²SCAN+rVV10. The lowest product also has O68–Hf85 and Hf87–O92 formed, and O69–Hf85 and Hf85–O93 parted, which its energy includes. The lowest product found with no other bond of the gas parted and the slab much as it was is another form of Cl (on 2 Hf) + SOCl (on 2 Hf and 1 O). DFT also met a lower product, in which the slab has rebuilt, with its atoms moving by up to 1.9 Å, for a reaction energy of -4.25 eV in r²SCAN+rVV10.", "r²SCAN+rVV10": -3.9, "HSE06-D3(BJ)": -4.01, "rev-vdW-DF2": -3.22, "RPBE": -1.73, "ωB97M-V": -4.17}, {"member": "bare monoclinic WO₃(001)", "note": "Its own record lists a doubt. Its path ends as 2 Cl (each on 1 W) + SO (on 1 O). It's to the lowest product found, which is at another bond or site than the path. The path's own is -0.70 eV in r²SCAN+rVV10. The lowest product found with no other bond of the gas parted is Cl (on 1 W) + SOCl (on 1 O and 1 W).", "r²SCAN+rVV10": -1.11, "HSE06-D3(BJ)": -0.69, "rev-vdW-DF2": -0.68, "RPBE": 1.0, "ωB97M-V": -1.09}, {"member": "bare monoclinic ZrO₂(001)", "note": "Its path ends as Cl (on 2 Zr) + SOCl (on 1 O and 2 Zr), with the surface's Zr85–O92 parted. It's to the lowest product found, which is at another bond or site than the path. The path's own is -3.37 eV in r²SCAN+rVV10. The lowest product also has O68–Zr85 and Zr87–O92 formed, and O69–Zr85 and Zr85–O93 parted, which its energy includes. The lowest product found with no other bond of the gas parted and the slab much as it was is another form of Cl (on 2 Zr) + SOCl (on 1 O and 2 Zr). DFT also met a lower product, in which the slab has rebuilt, with its atoms moving by up to 2.0 Å, for a reaction energy of -4.10 eV in r²SCAN+rVV10.", "r²SCAN+rVV10": -3.82, "HSE06-D3(BJ)": -3.98, "rev-vdW-DF2": -3.21, "RPBE": -1.68, "ωB97M-V": -4.1}, {"member": "bare rutile TiO₂(110)", "note": "Its own record lists a doubt. Its path ends as Cl (on 1 Ti) + SOCl (on 1 O and 1 Ti). It's to the lowest product found, which is at another bond or site than the path. The path's own is -2.12 eV in r²SCAN+rVV10. The lowest product found with no other bond of the gas parted is another form of Cl (on 1 Ti) + SOCl (on 1 O and 1 Ti).", "r²SCAN+rVV10": -2.24, "HSE06-D3(BJ)": -2.39, "rev-vdW-DF2": -1.9, "RPBE": -0.7, "ωB97M-V": -2.36}, {"member": "bare tetragonal SrTiO₃(001), SrO-ended", "note": "Its own record lists a doubt. Its path starts from an adduct with the surface, whose forming wasn't followed. Its path starts after some of the surface's atoms have changed their bonds, whose barrier wasn't calculated. Its path ends as Cl (on 4 Sr) + SOCl (on 1 O and 3 Sr), with the surface's Ti57–O89, Sr81–O89, Sr85–O89 and Sr86–O89 parted, where Cl99 has taken O89's site, where S97–Cl100 is stretched by over a fifth. That has reacted further, for -5.02 eV in r²SCAN+rVV10, and the value is to the lowest product found that hasn't. The lowest product also has Ti57–O89, Sr83–O89 and Sr86–O89 parted, which its energy includes. The lowest product found with no other bond of the gas parted, no halogen in an anion's site and no new bond between anions is Cl (on 2 Sr) + SOCl (on 1 O and 3 Sr).", "r²SCAN+rVV10": -4.02, "HSE06-D3(BJ)": -4.36, "rev-vdW-DF2": -3.65, "RPBE": -3.25, "ωB97M-V": -4.2}, {"member": "bare tetragonal SrTiO₃(001), TiO₂-ended", "note": "Its own record lists a doubt. Its path ends as 2 Cl (each on 1 Ti) + SO (on 2 O and 1 Ti). That has reacted further, for -3.76 eV in r²SCAN+rVV10, and the value is to the lowest product found that hasn't. The lowest product also has Sr66–O98, Sr72–O98 and Ti82–O98 parted, which its energy includes. The lowest product found with no other bond of the gas parted is Cl (on 1 Ti) + SOCl (on 1 O and 1 Ti).", "r²SCAN+rVV10": -2.8, "HSE06-D3(BJ)": -3.14, "rev-vdW-DF2": -2.42, "RPBE": -1.64, "ωB97M-V": -3.04}, {"member": "bare zinc-blende ZnS(110)", "note": "Its own record lists a doubt. Its path ends as Cl (on 1 Zn) + SOCl (on 1 S). It's to the lowest product found, which is at another bond or site than the path. The path's own is -0.51 eV in r²SCAN+rVV10. The lowest product found with no other bond of the gas parted is another form of Cl (on 1 Zn) + SOCl (on 1 S).", "r²SCAN+rVV10": -1.04, "HSE06-D3(BJ)": -1.15, "rev-vdW-DF2": -0.87, "RPBE": 0.14, "ωB97M-V": -1.1}], "agreement": {"margin": 0.03, "all methods but RPBE": {"on_each_member's_sign": {"agree": 15, "disagree": 0}, "on_each_pair's_order": {"agree": 95, "disagree": 6, "too_close_to_tell": 4}}, "all methods": {"on_each_member's_sign": {"agree": 13, "disagree": 2}, "on_each_pair's_order": {"agree": 88, "disagree": 14, "too_close_to_tell": 3}}, "HSE06-D3(BJ) against r²SCAN+rVV10": {"on_each_member's_sign": {"agree": 15, "disagree": 0}, "on_each_pair's_order": {"agree": 96, "disagree": 4, "too_close_to_tell": 5}, "mean_difference": -0.152, "mean_absolute_difference_as_percent_of_the_mean_size": 7.5, "mean_absolute_difference_in_changes_between_members_as_percent_of_their_mean_size": 18.4}, "rev-vdW-DF2 against r²SCAN+rVV10": {"on_each_member's_sign": {"agree": 15, "disagree": 0}, "on_each_pair's_order": {"agree": 97, "disagree": 5, "too_close_to_tell": 3}, "mean_difference": 0.385, "mean_absolute_difference_as_percent_of_the_mean_size": 13.2, "mean_absolute_difference_in_changes_between_members_as_percent_of_their_mean_size": 16.1}, "ωB97M-V against r²SCAN+rVV10": {"on_each_member's_sign": {"agree": 10, "disagree": 0}, "on_each_pair's_order": {"agree": 43, "disagree": 0, "too_close_to_tell": 2}, "mean_difference": -0.187, "mean_absolute_difference_as_percent_of_the_mean_size": 6.6, "mean_absolute_difference_in_changes_between_members_as_percent_of_their_mean_size": 8.9}, "RPBE against r²SCAN+rVV10": {"on_each_member's_sign": {"agree": 13, "disagree": 2}, "on_each_pair's_order": {"agree": 90, "disagree": 12, "too_close_to_tell": 3}, "mean_difference": 1.5, "mean_absolute_difference_as_percent_of_the_mean_size": 51.5, "mean_absolute_difference_in_changes_between_members_as_percent_of_their_mean_size": 41.2}}}, {"quantity": "the adsorption energy, in eV", "methods_and_checks": ["Plane-wave PAW DFT on slabs in the DFT code, with no zero-point terms. A learned potential proposed the structures, r²SCAN+rVV10 converged them, and any other method is a single point on those. This sort of step hasn't been checked against measurements. Where 17 saddles from the same search were set against experiments, mostly for small molecules on silicon and metals, r²SCAN+rVV10's energy from the gas was off by 0.38 eV on average (70% of their mean size), and too low in 16. RPBE has no dispersion term, so can put a state that dispersion binds, as it does a large adsorbed molecule, far too high. The methods' agreement is therefore also counted without it."], "members": [{"member": "bare GaP(110)", "r²SCAN+rVV10": -0.81, "HSE06-D3(BJ)": -0.85, "rev-vdW-DF2": -0.71, "RPBE": 0.19}, {"member": "bare InP(110)", "note": "Its own record lists a doubt.", "r²SCAN+rVV10": -0.69, "HSE06-D3(BJ)": -0.76, "rev-vdW-DF2": -0.58, "RPBE": 0.08}, {"member": "bare Si(111), with adatoms and rest atoms (2×2)", "note": "Its own record lists a doubt. The gas is whole there, but already has a chemical bond to the surface.", "r²SCAN+rVV10": -0.59, "HSE06-D3(BJ)": -0.59, "rev-vdW-DF2": -0.6, "RPBE": 0.02}, {"member": "bare amorphous HfO₂", "note": "Its own record lists a doubt.", "r²SCAN+rVV10": -1.41, "HSE06-D3(BJ)": -1.46, "rev-vdW-DF2": -1.23, "RPBE": -0.36, "ωB97M-V": -1.44}, {"member": "bare anatase TiO₂(001)", "note": "Its own record lists a doubt.", "r²SCAN+rVV10": -0.69, "HSE06-D3(BJ)": -0.71, "rev-vdW-DF2": -0.49, "RPBE": 0.34, "ωB97M-V": -0.7}, {"member": "bare monoclinic HfO₂(001)", "r²SCAN+rVV10": -1.48, "HSE06-D3(BJ)": -1.5, "rev-vdW-DF2": -1.21, "RPBE": -0.05, "ωB97M-V": -1.46}, {"member": "bare monoclinic WO₃(001)", "note": "Its own record lists a doubt.", "r²SCAN+rVV10": -0.89, "HSE06-D3(BJ)": -0.89, "rev-vdW-DF2": -0.67, "RPBE": 0.3, "ωB97M-V": -0.98}, {"member": "bare monoclinic ZrO₂(001)", "r²SCAN+rVV10": -1.38, "HSE06-D3(BJ)": -1.44, "rev-vdW-DF2": -1.15, "RPBE": 0.0, "ωB97M-V": -1.39}, {"member": "bare rutile TiO₂(110)", "note": "Its own record lists a doubt.", "r²SCAN+rVV10": -1.04, "HSE06-D3(BJ)": -1.1, "rev-vdW-DF2": -0.84, "RPBE": 0.28, "ωB97M-V": -1.1}, {"member": "bare zinc-blende ZnS(110)", "note": "Its own record lists a doubt.", "r²SCAN+rVV10": -0.74, "HSE06-D3(BJ)": -0.78, "rev-vdW-DF2": -0.6, "RPBE": 0.22, "ωB97M-V": -0.72}], "agreement": {"margin": 0.03, "all methods but RPBE": {"on_each_member's_sign": {"agree": 10, "disagree": 0}, "on_each_pair's_order": {"agree": 36, "disagree": 2, "too_close_to_tell": 7}}, "all methods": {"on_each_member's_sign": {"agree": 2, "disagree": 6, "too_close_to_tell": 2}, "on_each_pair's_order": {"agree": 24, "disagree": 15, "too_close_to_tell": 6}}, "HSE06-D3(BJ) against r²SCAN+rVV10": {"on_each_member's_sign": {"agree": 10, "disagree": 0}, "on_each_pair's_order": {"agree": 42, "disagree": 0, "too_close_to_tell": 3}, "mean_difference": -0.036, "mean_absolute_difference_as_percent_of_the_mean_size": 3.7, "mean_absolute_difference_in_changes_between_members_as_percent_of_their_mean_size": 7.7}, "rev-vdW-DF2 against r²SCAN+rVV10": {"on_each_member's_sign": {"agree": 10, "disagree": 0}, "on_each_pair's_order": {"agree": 37, "disagree": 2, "too_close_to_tell": 6}, "mean_difference": 0.164, "mean_absolute_difference_as_percent_of_the_mean_size": 17.1, "mean_absolute_difference_in_changes_between_members_as_percent_of_their_mean_size": 23.9}, "ωB97M-V against r²SCAN+rVV10": {"on_each_member's_sign": {"agree": 7, "disagree": 0}, "on_each_pair's_order": {"agree": 18, "disagree": 0, "too_close_to_tell": 3}, "mean_difference": -0.0229, "mean_absolute_difference_as_percent_of_the_mean_size": 3.1, "mean_absolute_difference_in_changes_between_members_as_percent_of_their_mean_size": 12.1}, "RPBE against r²SCAN+rVV10": {"on_each_member's_sign": {"agree": 2, "disagree": 6, "too_close_to_tell": 2}, "on_each_pair's_order": {"agree": 25, "disagree": 15, "too_close_to_tell": 5}, "mean_difference": 1.07, "mean_absolute_difference_as_percent_of_the_mean_size": 110.5, "mean_absolute_difference_in_changes_between_members_as_percent_of_their_mean_size": 80.3}}}]}